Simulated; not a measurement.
{"series": "the passivants of one O vacancy (at O207, a vacancy of O) in a stack of Al₂O₃ on GaN(0001), by the passivant", "what_changes": "the passivant", "about": "These values are gathered from the members' own records, and the series may have further members that aren't given here. A pair of members is compared in the methods that have both. The methods disagree on it if two put it in opposite orders, each by more than any stated margin, and it's otherwise too close to tell if one is within that margin. Signs are counted likewise. A percentage is null where the mean size is within the margin. Agreement between methods doesn't show that they're right.", "quantities": [{"quantity": "the binding energy against the free atoms or radicals, in eV, with the Fermi level at mid-gap in GaN", "methods_and_checks": ["Plane-wave PAW DFT, with waves that fade out about a cutoff of 510 eV and end at 561, the one k-point (¼, ¼, ¼) and 0.01 eV of Gaussian smearing. The meta-GGA r²SCAN and the screened hybrid HSE06 each relaxed all the atoms, at a fixed lattice. The learned potential PET-MAD proposed the forms. Each defect is in its lowest held charge, and a group such as OH is whole unless a note says otherwise. A layer's band edges are calculated apart, in the same functional on a k-mesh, and lined up by the potential at its inner atoms. They are the bulk material's, and lack a thin layer's confinement, though a monolayer's are those of the lone sheet. A crystal's have r²SCAN's shift from spin–orbit coupling, which nothing else has, and a glass's lie in the tails of its bands. Against 10 measured activation energies of H₂'s reaction with dangling bonds and of the H's loss, with zero-point terms, HSE06 was 0.35 eV off on average (16% of their size). That missed our marks, but beat predicting no change between like cases. The others' mean misses were: HISS 0.36 eV (17%), r²SCAN 0.39 eV (18%). At the Si and Ge of a channel, its barriers counted from H₂ in the gas were on average 0.33 eV too low (21%), and its energies to free an H atom 0.48 eV too high (18%). Some of the measured barriers count from H₂ dissolved in the oxide, which could move that first error by 0.1 eV (6%) either way. Those are all in Si, SiGe, SiC or SiO₂, and no other material's, passivant's or step's energy was checked. r²SCAN's anharmonic X–H stretches were on average 2.6% from 12 measured ones, some of them on free surfaces. That failed our check, as it did no better between like cases than predicting no change. Against 10 measured levels of dangling bonds at Si and SiC under SiO₂, HSE06 was 0.58 eV off on average (28% of the gap). That failed our check, as it did no better between like cases than predicting no change. On Si its +1/0 levels were on average 0.31 eV too low (28%), and its 0/−1 levels 0.13 eV too high (12%). On SiC those of a C adatom over a second-layer C, which may not be the measured centre, were 2.01 eV too high (62%). On the hollow site, which was tried afterwards, its +1/0 level was 0.43 eV too low (13%), and its 0/−1 level 0.92 eV too high (28%). Against 46 measured levels of main-group defects in bulk crystals, placed in the middle of such stacks' channels, HSE06 gave a value for 43, and was 0.13 eV off on average (7% of the gap). That missed our marks, but beat predicting no change between like cases. Against 24 measured levels of transition metals placed likewise, HSE06 was 0.18 eV off on average (13% of the gap). That passed our check. Against 9 measured levels in insulators, which are less surely assigned, HSE06 gave a value for 7, and was 0.54 eV off on average (8% of the insulator's calculated gap), mostly too low. That missed our marks, but beat predicting no change between like cases. Against 36 measured valence offsets at insulators, HSE06 was 0.73 eV off on average (36% of their size), mostly too low. That missed our marks, but beat predicting no change between like cases. HSE06's isotropic hyperfine couplings were a median of 22% from 9 measured ones. That missed our marks, but beat predicting no change between like cases. For Al₂O₃ on GaN(0001), the HSE06 barrier for holes from GaN into amorphous Al₂O₃, at its (0001) face, is 0.65 eV (60%) under the median of 5 laboratories' measurements, which span 1.4 eV. For Al₂O₃ on GaN(0001), the HSE06 barrier for holes from GaN into amorphous Al₂O₃, at its (000-1) face, is 0.56 eV (28%) under one laboratory's measurement. For Al₂O₃ on GaN(0001), the HSE06 barrier for electrons from GaN into amorphous Al₂O₃, at its (0001) face, is 0.40 eV (18%) under one laboratory's measurement. On Al₂O₃ on GaN(0001): The disorder of so small a cell leaves a built-in field of about 0.9 V/nm in the film, in HSE06, which shifts its levels with depth. The Al₂O₃ has partly ordered, following the crystal, with its O in five planes, so it is no true glass, though its band edges are taken as the glass's."], "members": [{"member": "2 H", "note": "At mid-gap HSE06 has the charge +2 when bare, and +2 with the passivant. In HSE06's charge +4 the passivant has left the vacancy's neighbours, and bonds only to O185 and O278. That charge's energies and levels are those of the open vacancy with the passivant beside it. In HSE06's charge +3 the passivant has left the vacancy's neighbours, and bonds only to O185 and O278. That charge's energies and levels are those of the open vacancy with the passivant beside it. Bare: In charge +2 the atoms ended in different forms in HSE06 and r²SCAN, so part of their difference is one of structure. With the passivant: In r²SCAN charge +4 lies 0.97 eV lower, by its relaxation alone, once the defect has moved to a site nearby, which isn't counted here.", "HSE06": 5.99, "HISS": 6.09, "r²SCAN": 6.0}, {"member": "F", "note": "At mid-gap HSE06 has the charge +2 when bare, and +1 with the passivant. Bare: In charge +2 the atoms ended in different forms in HSE06 and r²SCAN, so part of their difference is one of structure. ", "HSE06": 6.37, "HISS": 6.58, "r²SCAN": 6.82}, {"member": "H", "note": "At mid-gap HSE06 has the charge +2 when bare, and +3 with the passivant. In HSE06's charge +3 the passivant has left the vacancy's neighbours, and bonds only to O217. The vacancy has itself moved or spread, so that charge's energies and levels include a rearrangement. This site's other passivants may count from the higher form, so their energies needn't compare with these. Bare: In HSE06's charge +2 the form given has rebonded, so that the defect left the site at which it was made, or spread into the glass. A level to a charge that stayed includes that rearrangement, which needn't be undone when the carrier returns. With the passivant: In HSE06 these atoms have left their sites in the clean stack, by up to 1.8 Å: in charge +3, O217; in charge −1, H286. The energies and levels of such a charge include that rearrangement.", "HSE06": 2.06, "HISS": 2.03, "r²SCAN": 1.89}], "agreement": {"margin": 0.05, "all methods": {"on_each_member's_sign": {"agree": 3, "disagree": 0}, "on_each_pair's_order": {"agree": 3, "disagree": 0}}, "HISS against HSE06": {"on_each_member's_sign": {"agree": 3, "disagree": 0}, "on_each_pair's_order": {"agree": 3, "disagree": 0}, "mean_difference": 0.0933, "mean_absolute_difference_as_percent_of_the_mean_size": 2.4, "mean_absolute_difference_in_changes_between_members_as_percent_of_their_mean_size": 5.6}, "r²SCAN against HSE06": {"on_each_member's_sign": {"agree": 3, "disagree": 0}, "on_each_pair's_order": {"agree": 3, "disagree": 0}, "mean_difference": 0.0967, "mean_absolute_difference_as_percent_of_the_mean_size": 4.4, "mean_absolute_difference_in_changes_between_members_as_percent_of_their_mean_size": 14.4}}}, {"quantity": "the energy that passivation takes up, in eV, with atoms exchanged with their elements and the Fermi level at mid-gap in GaN", "methods_and_checks": ["Plane-wave PAW DFT, with waves that fade out about a cutoff of 510 eV and end at 561, the one k-point (¼, ¼, ¼) and 0.01 eV of Gaussian smearing. The meta-GGA r²SCAN and the screened hybrid HSE06 each relaxed all the atoms, at a fixed lattice. The learned potential PET-MAD proposed the forms. Each defect is in its lowest held charge, and a group such as OH is whole unless a note says otherwise. A layer's band edges are calculated apart, in the same functional on a k-mesh, and lined up by the potential at its inner atoms. They are the bulk material's, and lack a thin layer's confinement, though a monolayer's are those of the lone sheet. A crystal's have r²SCAN's shift from spin–orbit coupling, which nothing else has, and a glass's lie in the tails of its bands. Against 10 measured activation energies of H₂'s reaction with dangling bonds and of the H's loss, with zero-point terms, HSE06 was 0.35 eV off on average (16% of their size). That missed our marks, but beat predicting no change between like cases. The others' mean misses were: HISS 0.36 eV (17%), r²SCAN 0.39 eV (18%). At the Si and Ge of a channel, its barriers counted from H₂ in the gas were on average 0.33 eV too low (21%), and its energies to free an H atom 0.48 eV too high (18%). Some of the measured barriers count from H₂ dissolved in the oxide, which could move that first error by 0.1 eV (6%) either way. Those are all in Si, SiGe, SiC or SiO₂, and no other material's, passivant's or step's energy was checked. r²SCAN's anharmonic X–H stretches were on average 2.6% from 12 measured ones, some of them on free surfaces. That failed our check, as it did no better between like cases than predicting no change. Against 10 measured levels of dangling bonds at Si and SiC under SiO₂, HSE06 was 0.58 eV off on average (28% of the gap). That failed our check, as it did no better between like cases than predicting no change. On Si its +1/0 levels were on average 0.31 eV too low (28%), and its 0/−1 levels 0.13 eV too high (12%). On SiC those of a C adatom over a second-layer C, which may not be the measured centre, were 2.01 eV too high (62%). On the hollow site, which was tried afterwards, its +1/0 level was 0.43 eV too low (13%), and its 0/−1 level 0.92 eV too high (28%). Against 46 measured levels of main-group defects in bulk crystals, placed in the middle of such stacks' channels, HSE06 gave a value for 43, and was 0.13 eV off on average (7% of the gap). That missed our marks, but beat predicting no change between like cases. Against 24 measured levels of transition metals placed likewise, HSE06 was 0.18 eV off on average (13% of the gap). That passed our check. Against 9 measured levels in insulators, which are less surely assigned, HSE06 gave a value for 7, and was 0.54 eV off on average (8% of the insulator's calculated gap), mostly too low. That missed our marks, but beat predicting no change between like cases. Against 36 measured valence offsets at insulators, HSE06 was 0.73 eV off on average (36% of their size), mostly too low. That missed our marks, but beat predicting no change between like cases. HSE06's isotropic hyperfine couplings were a median of 22% from 9 measured ones. That missed our marks, but beat predicting no change between like cases. For Al₂O₃ on GaN(0001), the HSE06 barrier for holes from GaN into amorphous Al₂O₃, at its (0001) face, is 0.65 eV (60%) under the median of 5 laboratories' measurements, which span 1.4 eV. For Al₂O₃ on GaN(0001), the HSE06 barrier for holes from GaN into amorphous Al₂O₃, at its (000-1) face, is 0.56 eV (28%) under one laboratory's measurement. For Al₂O₃ on GaN(0001), the HSE06 barrier for electrons from GaN into amorphous Al₂O₃, at its (0001) face, is 0.40 eV (18%) under one laboratory's measurement. On Al₂O₃ on GaN(0001): The disorder of so small a cell leaves a built-in field of about 0.9 V/nm in the film, in HSE06, which shifts its levels with depth. The Al₂O₃ has partly ordered, following the crystal, with its O in five planes, so it is no true glass, though its band edges are taken as the glass's."], "members": [{"member": "2 H", "note": "At mid-gap HSE06 has the charge +2 when bare, and +2 with the passivant. In HSE06's charge +4 the passivant has left the vacancy's neighbours, and bonds only to O185 and O278. That charge's energies and levels are those of the open vacancy with the passivant beside it. In HSE06's charge +3 the passivant has left the vacancy's neighbours, and bonds only to O185 and O278. That charge's energies and levels are those of the open vacancy with the passivant beside it. Bare: In charge +2 the atoms ended in different forms in HSE06 and r²SCAN, so part of their difference is one of structure. With the passivant: In r²SCAN charge +4 lies 0.97 eV lower, by its relaxation alone, once the defect has moved to a site nearby, which isn't counted here.", "HSE06": -1.46, "HISS": -1.57}, {"member": "F", "note": "At mid-gap HSE06 has the charge +2 when bare, and +1 with the passivant. Bare: In charge +2 the atoms ended in different forms in HSE06 and r²SCAN, so part of their difference is one of structure. ", "HSE06": -5.6, "HISS": -5.93, "r²SCAN": -5.96}, {"member": "H", "note": "At mid-gap HSE06 has the charge +2 when bare, and +3 with the passivant. In HSE06's charge +3 the passivant has left the vacancy's neighbours, and bonds only to O217. The vacancy has itself moved or spread, so that charge's energies and levels include a rearrangement. This site's other passivants may count from the higher form, so their energies needn't compare with these. Bare: In HSE06's charge +2 the form given has rebonded, so that the defect left the site at which it was made, or spread into the glass. A level to a charge that stayed includes that rearrangement, which needn't be undone when the carrier returns. With the passivant: In HSE06 these atoms have left their sites in the clean stack, by up to 1.8 Å: in charge +3, O217; in charge −1, H286. The energies and levels of such a charge include that rearrangement.", "HSE06": 0.21, "HISS": 0.23, "r²SCAN": 0.44}]}]}